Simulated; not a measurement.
{"film": "amorphous In–Zn oxide (In:Zn = 1:1)", "defect": "an oxygen vacancy", "method": "Plane-wave PAW DFT in VASP 6.6.1, with the potentials In_d, Ga_d_GW, Zn, O and H, at 450 eV, in a periodic amorphous cell of about 72 metal atoms, made self-consistent at the one k-point (¼, ¼, ¼). Each run begins with a rough one in PBEsol, which in a charged cell gives a BRMIX warning, as it starts from neutral atoms. Every run is a single point at a structure that r²SCAN relaxed in our DFT code, in a cell that a learned potential had quenched. A defect's structure is a minimum from a search about one site. It needn't be the lowest there, nor its charge the stable one. The cell has one defect for about 100 O, and a uniform background cancels any charge. Its O are matched to the perfect film's by the least movement, which also names any vacant site, and a distance from the defect is from the nearest of that site and its H. r²SCAN and LAK are meta-GGAs, and HSE06 is a screened hybrid. A shift is a core electron's binding energy, as XPS sees it, less its element's mean in the perfect cell. An initial-state shift has no hole, and is that of the depth of r²SCAN's 1s level, for the metals too. A shift with the hole comes from the cost in total energy of taking an electron from one atom's O 1s, In 3d, Ga 2p or Zn 2p shell and out of the cell, while the valence electrons relax, without spin, and the atoms and the other core electrons are held. That cost less the 1s level's depth is set against its mean over eight O, or two atoms of that metal, drawn at random from the perfect cell, and the difference is added to the initial-state shift. A defect's cell is aligned with the perfect one on the levels of the half of the atoms that lie furthest from the defect. The atoms described are any hydroxyl's O, the nearest metal to any H on metal and, where electrons are trapped, the nearby metal or pair of metals whose spheres gain most s electrons in r²SCAN. Beside an H, those must also match the metals that hold the electrons in our DFT code. If that leaves no O or no metal, the most changed one is added, which is that within 4 Å whose 1s level the defect moves most, up or down. In, Ga and Zn count as bonded to O within 2.65, 2.35 and 2.5 Å, and to H within 2.45, 2.2 and 2.25, and H to O within 1.3.", "film's_making": "The film is modelled by 7 cubic, periodic and stoichiometric cells of 162 atoms, with no surface and no hydrogen of their own. A learned potential cooled each from a melt, at 10 K/ps from 1,900 to 700 K, at no pressure. 5 more of this film's cells were dropped for beginning to crystallise. r²SCAN relaxed the cells to zero pressure, though a cube keeps a shear stress of about 1 GPa, and aged them: it put a vacancy (neutral, and +2) or a proton at each O, or a hydride beside each metal atom, relaxed, undid that and relaxed again, and kept any form that was over 0.04 eV lower with no O–O or metal–metal bond. A wider search can still find lower ones. A sputtered or ALD film isn't made so, and its structure may differ.", "known_errors": "An initial-state shift can have the wrong sign beside a defect: in our first 450 or so defects, r²SCAN's hole added 0.4 to 1.0 eV at a hydroxyl, and took 0.3 to 1.0 eV from a metal with trapped electrons, 0.2 ± 0.1 from a hydride's metal and 0.1 ± 0.2 from an O beside a vacancy. Beside a charged defect that was alone, with no free carriers, the shifts would be roughly 0.2 eV higher for each positive charge and lower for each negative one, which can be 100% of them, and that isn't added. The few drawn atoms leave the zero of the shifts with a hole unsure by about 0.04 eV, or 8% of a shift of 0.5 eV. In five defects' cells, a cutoff of 600 eV or four k-points moved r²SCAN's shifts by at most 0.01 eV, or 2% of their mean size. Between gases, such shifts were within about 5% of those of PySCF with all electrons, though each metal had only two or three gases. No larger cell was tried, and no second code has repeated a film.", "lab_check": "Against hydroxyls' measured O 1s shifts in eight crystalline hydroxides and oxyhydroxides, r²SCAN's were 14% (0.16 eV) off on average, mostly too small, which passes our bar of 25%. LAK's and HSE06's were 12% off. In amorphous InGaZnO₄, ZnGa₂O₄ and ZnAl₂O₄, seven separations of O 1s from a metal's line, less the same in that metal's own oxide, were 92% (0.23 eV) off in r²SCAN, which misses that bar, though the sources themselves scatter by 0.1 to 0.3 eV. The shifts of metal–metal bonds in GaSe and InSe had the right sign and were 33% too small, but are too few for a test. No shift at a vacancy or a hydride was checked.", "series": "XPS shifts: oxygen vacancies in amorphous In–Zn oxide (In:Zn = 1:1)", "cell": {"name": "cell 1, site 76", "atoms_with_no_defect": "In36 Zn36 O90", "side_Å": 12.82, "film's_density_g/cm³": 6.32}, "charge": "0", "metals_about_the_vacant_site_in_the_perfect_film": "In2Zn2", "atoms_within_4_Å_of_the_defect_or_described_below,_by_their_numbers_in_this_cell,_xyz_in_Å": "the vacant site: 0.00 0.00 0.00; Zn 65: 0.09 -1.07 1.18; In 7: 1.42 1.26 -0.46; Zn 39: 0.55 -1.41 -1.47; In 12: -1.58 1.43 0.97; O 120: 0.23 2.50 0.89; O 95: -2.73 -0.20 0.18; O 72: -0.57 2.06 -1.80; O 130: 0.47 -2.81 -0.24; O 150: 1.52 -0.16 -2.50; O 85: -1.09 -1.23 -2.63; O 156: 1.73 -1.62 2.05; O 136: -0.77 0.66 3.00; O 118: 3.28 0.34 0.23; O 105: -1.29 -2.15 2.20; Zn 67: -2.78 -0.94 -1.76; In 0: -0.41 0.61 -3.35; In 1: -3.12 -2.16 1.13; O 89: -2.99 2.60 -0.37; Zn 45: 1.88 -3.36 1.02", "about_this_form": ["In r²SCAN this form's highest filled level lies over the conduction edge or within 0.3 eV of it, so in a larger cell the band may take its electrons."], "atoms": [{"line": "O 1s of atom 95", "is": "the most changed O within 4 Å", "neighbours_(and_how_many_O_each_metal_has)": "Zn at 2.04 Å (4 O), Zn at 2.07 Å (4 O), In at 2.15 Å (5 O), In at 2.21 Å (6 O)", "from_the_defect_Å": 2.74, "in_the_perfect_film": "Zn at 2.01 Å (4 O), Zn at 2.05 Å (4 O), In at 2.18 Å (6 O), In at 2.19 Å (6 O)", "moved_from_there_Å": 0.13, "initial-state_shift_in_r²SCAN_eV": 0.04, "of_which_the_change_from_the_perfect_film_eV": 0.28, "shift_with_the_hole_eV": {"r²SCAN": -0.15, "LAK": -0.18, "HSE06": -0.18}}, {"line": "In 3d of atom 7", "is": "a metal with a share of the trapped electrons", "neighbours": "O at 2.17, 2.18, 2.19, 2.49 and 2.53 Å; nearest metal Zn at 2.98 Å", "from_the_defect_Å": 1.95, "in_the_perfect_film": "O at 2.11, 2.11, 2.17, 2.17, 2.48 and 2.54 Å; nearest metal Zn at 3.10 Å", "moved_from_there_Å": 0.17, "s_electrons_gained_in_r²SCAN": 0.07, "initial-state_shift_in_r²SCAN_eV": 0.53, "of_which_the_change_from_the_perfect_film_eV": 0.31, "shift_with_the_hole_eV": {"r²SCAN": -0.05, "LAK": -0.07, "HSE06": -0.13}}], "other_atoms_within_4_Å": {"columns": "the atom (and its neighbours), its distance from the defect in Å, its initial-state shift in r²SCAN, and the change in that from the perfect film, in eV", "rows": ["Zn 65 (3 O, was 4 O) 1.59 0.95 0.84", "Zn 39 (3 O, was 4 O) 2.11 1.12 0.81", "In 12 (5 O, was 6 O) 2.34 0.41 0.28", "O 120 (In3) 2.66 -0.09 0.25", "O 72 (In3Zn) 2.80 -0.21 0.15", "O 130 (InZn3) 2.85 0.63 0.24", "O 150 (In3Zn) 2.93 0.37 0.16", "O 85 (InZn3) 3.10 0.36 0.10", "O 156 (In2Zn2) 3.13 -0.03 -0.02", "O 136 (InZn3) 3.17 0.08 0.04", "O 118 (In3Zn) 3.30 0.06 -0.07", "O 105 (In2Zn2) 3.34 0.29 -0.09", "Zn 67 (4 O) 3.43 0.18 0.12", "In 0 (6 O) 3.43 -0.21 0.00", "In 1 (6 O) 3.96 0.26 0.05", "O 89 (In3Zn) 3.98 0.04 0.05", "Zn 45 (4 O) 3.98 0.13 0.02"]}, "initial-state_shifts_in_r²SCAN_of_the_cell's_89_O": {"mean_change_from_the_perfect_film_of_the_11_within_4_Å_eV": 0.1, "greatest_eV": {"here": 0.63, "at_the_same_sites_in_the_perfect_film": 0.59}, "number_over_+0.8_eV": {"here": 0, "at_the_same_sites_in_the_perfect_film": 0}}, "mean_seconds_for_one_hole_on_16_vCPUs,_with_the_last_two_starting_from_r²SCAN's_orbitals": {"the start in PBEsol": 151, "r²SCAN": 376, "LAK": 328, "HSE06": 1614}, "run_times": ["r²SCAN ground state, with core levels and field gradients, in VASP, 2 runs (161 to 162 atoms): 546 to 729 s each on 16 vCPUs (AMD EPYC, Intel Xeon).", "single points with a core hole in r²SCAN, then LAK, then HSE06, in VASP, 2 runs (161 atoms): 2,336 to 2,605 s each on 16 vCPUs (AMD EPYC, Intel Xeon).", "LAK ground state, with core levels and field gradients, in VASP (161 atoms): 674 s on 16 vCPUs (AMD EPYC).", "HSE06 ground state, with core levels and field gradients, in VASP (161 atoms): 2,302 s on 16 vCPUs (Intel Xeon)."]}